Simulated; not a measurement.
{"material": "amorphous Ge₀.₉Y₀.₁O₁.₉₅ on GaN", "family": "amorphous insulators on GaN and silicon carbide", "design": {"channel": "GaN", "host": "Ge", "guest": "Y", "share": 0.1, "nitrogen": 0}, "what": "one periodic stack of amorphous Ge₀.₉Y₀.₁O₁.₉₅ and GaN(0001), with two interfaces", "formula": "Ga120Y4Ge36H18N120O87", "method": "Quenched from the melt with the learned potential PET-MAD, and partly relaxed in r²SCAN with the channel's inner planes held. The barriers use this stack's line-up, HSE06 edges for the channel, and dielectric-dependent PBE0 edges for the vibrating glass. The channel is two mirrored halves, whose backs are capped with hydrogen and face each other across a gap.", "check_against_measurements": {"summary": "Barriers for holes were compared with 18 photoemission values from three groups, mostly of simple oxides on GaN. A change of insulator within one group's values was 0.63 eV off, against 1.03 eV for predicting no change, but among the metal oxides alone it was hardly better than predicting no change. Barriers for electrons failed the same check (1.6 eV off, no better than no change), and oxynitrides, the interface's own dipole and the other properties are unchecked.", "properties": {"barrier for holes": {"bar": "missed, with an error in a change of 0.63 eV, where 0.5 was allowed and predicting no change gives 1.03", "least_change_taken_as_resolved": "0.65 eV"}}, "failed": {"barrier for electrons": "an error in a change of 1.63 eV, against a bar of 0.50 and 1.60 for predicting no change"}}, "known_limit": "Against 12 measured cases on GaN and SiC, ten of this method's conduction edges were within about 0.8 eV, as often high as low. MgO's was about 3 eV too low, and that of an oxide of Al and Ti 1.5 eV too high. So a change in the barrier for electrons between insulators was no better than predicting none.", "caveats": ["By our own rule, a cell is partly crystallised if its cations' strongest Bragg peak is over half a perfect crystal's. Glassy ones have 0.15 to 0.4 of it, and some lie between.", "The hybrid's gaps of these glasses can miss those of real films by about 2 eV either way. Silica's is 9.9 eV against a measured 8.9 (Afanas'ev and Stesmans, 2000), and MgO's barriers on GaN are 2.3 eV for holes and 0.1 for electrons, against a measured 1.2 and 2.8 (Supardan and colleagues, 2019)."], "quench_ps": 14.1, "partly_crystallised": false, "strongest_bragg_peak_of_the_cations": 0.2, "barriers_ev": {"electrons": 1.099, "holes": 1.998}, "r2scan_gap_at_one_k_point_ev": 2.241, "largest_force_left_ev_angstrom": 0.104, "structure_from_learned_potential": {"lattice_angstrom": [[9.567, 5.524, 0.0], [-9.567, 5.524, 0.0], [0.0, 0.0, 48.336]], "sites_fractional": [["Ga", 0.9972, 0.4948, 0.5787], ["Ga", 0.1698, 0.8335, 0.5821], ["Ga", 0.9991, 0.9994, 0.5831], ["Ga", 0.1635, 0.3321, 0.5818], ["Ga", 0.3411, 0.6667, 0.581], ["Ga", 0.3303, 0.1635, 0.5805], ["Ga", 0.4963, 0.4942, 0.5801], ["Ga", 0.6717, 0.8383, 0.5815], ["Ga", 0.5023, 0.001, 0.5804], ["Ga", 0.6615, 0.3322, 0.5776], ["Ga", 0.8337, 0.6659, 0.581], ["Ga", 0.8314, 0.167, 0.5784], ["N", 0.1703, 0.6637, 0.5686], ["N", 0.3335, 0.9964, 0.5673], ["N", 0.163, 0.1662, 0.5681], ["N", 0.3309, 0.4985, 0.5674], ["N", 0.5034, 0.8329, 0.5674], ["N", 0.4939, 0.3292, 0.5662], ["N", 0.6659, 0.6666, 0.569], ["N", 0.8352, 0.0007, 0.5672], ["N", 0.6637, 0.1653, 0.5656], ["N", 0.8329, 0.5009, 0.566], ["N", 0.0027, 0.8343, 0.5683], ["N", 0.0, 0.3326, 0.5661], ["Ga", 0.1678, 0.6668, 0.5274], ["Ga", 0.3333, 0.9992, 0.5271], ["Ga", 0.1655, 0.1665, 0.5276], ["Ga", 0.3323, 0.4997, 0.5271], ["Ga", 0.5007, 0.8334, 0.527], ["Ga", 0.4985, 0.3324, 0.5263], ["Ga", 0.6667, 0.6669, 0.5275], ["Ga", 0.834, 0.9998, 0.527], ["Ga", 0.6659, 0.1659, 0.5261], ["Ga", 0.8335, 0.5006, 0.5262], ["Ga", 0.001, 0.8341, 0.5277], ["Ga", 0.0005, 0.3333, 0.5264], ["N", 0.0, 0.5, 0.5135], ["N", 0.1667, 0.8333, 0.5135], ["N", 0.0, 0.0, 0.5135], ["N", 0.1667, 0.3333, 0.5135], ["N", 0.3333, 0.6667, 0.5135], ["N", 0.3333, 0.1667, 0.5135], ["N", 0.5, 0.5, 0.5135], ["N", 0.6667, 0.8333, 0.5135], ["N", 0.5, 0.0, 0.5135], ["N", 0.6667, 0.3333, 0.5135], ["N", 0.8333, 0.6667, 0.5135], ["N", 0.8333, 0.1667, 0.5135], ["Ga", 0.0, 0.5, 0.473], ["Ga", 0.1667, 0.8333, 0.473], ["Ga", 0.0, 0.0, 0.473], ["Ga", 0.1667, 0.3333, 0.473], ["Ga", 0.3333, 0.6667, 0.473], ["Ga", 0.3333, 0.1667, 0.473], ["Ga", 0.5, 0.5, 0.473], ["Ga", 0.6667, 0.8333, 0.473], ["Ga", 0.5, 0.0, 0.473], ["Ga", 0.6667, 0.3333, 0.473], ["Ga", 0.8333, 0.6667, 0.473], ["Ga", 0.8333, 0.1667, 0.473], ["N", 0.1667, 0.6667, 0.4598], ["N", 0.3333, 1.0, 0.4598], ["N", 0.1667, 0.1667, 0.4598], ["N", 0.3333, 0.5, 0.4598], ["N", 0.5, 0.8333, 0.4598], ["N", 0.5, 0.3333, 0.4598], ["N", 0.6667, 0.6667, 0.4598], ["N", 0.8333, 1.0, 0.4598], ["N", 0.6667, 0.1667, 0.4598], ["N", 0.8333, 0.5, 0.4598], ["N", 0.0, 0.8333, 0.4598], ["N", 1.0, 0.3333, 0.4598], ["Ga", 0.1667, 0.6667, 0.4193], ["Ga", 0.3333, 1.0, 0.4193], ["Ga", 0.1667, 0.1667, 0.4193], ["Ga", 0.3333, 0.5, 0.4193], ["Ga", 0.5, 0.8333, 0.4193], ["Ga", 0.5, 0.3333, 0.4193], ["Ga", 0.6667, 0.6667, 0.4193], ["Ga", 0.8333, 1.0, 0.4193], ["Ga", 0.6667, 0.1667, 0.4193], ["Ga", 0.8333, 0.5, 0.4193], ["Ga", 0.0, 0.8333, 0.4193], ["Ga", 1.0, 0.3333, 0.4193], ["N", 0.0, 0.5, 0.406], ["N", 0.1667, 0.8333, 0.406], ["N", 0.0, 0.0, 0.406], ["N", 0.1667, 0.3333, 0.406], ["N", 0.3333, 0.6667, 0.406], ["N", 0.3333, 0.1667, 0.406], ["N", 0.5, 0.5, 0.406], ["N", 0.6667, 0.8333, 0.406], ["N", 0.5, 0.0, 0.406], ["N", 0.6667, 0.3333, 0.406], ["N", 0.8333, 0.6667, 0.406], ["N", 0.8333, 0.1667, 0.406], ["Ga", 0.0, 0.5, 0.3655], ["Ga", 0.1667, 0.8333, 0.3655], ["Ga", 0.0, 0.0, 0.3655], ["Ga", 0.1667, 0.3333, 0.3655], ["Ga", 0.3333, 0.6667, 0.3655], ["Ga", 0.3333, 0.1667, 0.3655], ["Ga", 0.5, 0.5, 0.3655], ["Ga", 0.6667, 0.8333, 0.3655], ["Ga", 0.5, 0.0, 0.3655], ["Ga", 0.6667, 0.3333, 0.3655], ["Ga", 0.8333, 0.6667, 0.3655], ["Ga", 0.8333, 0.1667, 0.3655], ["N", 0.1667, 0.6667, 0.3523], ["N", 0.3333, 1.0, 0.3523], ["N", 0.1667, 0.1667, 0.3523], ["N", 0.3333, 0.5, 0.3523], ["N", 0.5, 0.8333, 0.3523], ["N", 0.5, 0.3333, 0.3523], ["N", 0.6667, 0.6667, 0.3523], ["N", 0.8333, 1.0, 0.3523], ["N", 0.6667, 0.1667, 0.3523], ["N", 0.8333, 0.5, 0.3523], ["N", 0.0, 0.8333, 0.3523], ["N", 1.0, 0.3333, 0.3523], ["H", 0.3333, 1.0, 0.3312], ["H", 0.1667, 0.1667, 0.3312], ["H", 0.3333, 0.5, 0.3312], ["H", 0.5, 0.8333, 0.3312], ["H", 0.6667, 0.6667, 0.3312], ["H", 0.6667, 0.1667, 0.3312], ["H", 0.8333, 0.5, 0.3312], ["H", 0.0, 0.8333, 0.3312], ["H", 1.0, 0.3333, 0.3312], ["Ga", 0.9983, 0.4922, 0.9993], ["Ga", 0.169, 0.8316, 0.9994], ["Ga", 0.0013, 0.002, 0.9992], ["Ga", 0.1732, 0.3408, 0.9995], ["Ga", 0.339, 0.6685, 0.9979], ["Ga", 0.3363, 0.1677, 0.0007], ["Ga", 0.5041, 0.5026, 0.0015], ["Ga", 0.6737, 0.8358, 0.9994], ["Ga", 0.5019, 0.0047, 1.0], ["Ga", 0.6696, 0.3372, 0.0019], ["Ga", 0.8391, 0.6683, 0.0013], ["Ga", 0.8372, 0.1666, 0.0019], ["N", 0.1676, 0.6604, 0.0116], ["N", 0.333, 0.9994, 0.0137], ["N", 0.1688, 0.171, 0.0121], ["N", 0.3398, 0.5068, 0.0136], ["N", 0.5049, 0.836, 0.0121], ["N", 0.5029, 0.335, 0.0146], ["N", 0.6719, 0.6699, 0.0133], ["N", 0.8346, 0.9984, 0.014], ["N", 0.6692, 0.1695, 0.0131], ["N", 0.8382, 0.5004, 0.0141], ["N", 0.0059, 0.8369, 0.0131], ["N", 0.004, 0.3336, 0.0139], ["Ga", 0.167, 0.6654, 0.0528], ["Ga", 0.333, 0.9998, 0.0537], ["Ga", 0.1667, 0.1675, 0.053], ["Ga", 0.334, 0.5013, 0.0537], ["Ga", 0.5007, 0.8333, 0.053], ["Ga", 0.5001, 0.3334, 0.0543], ["Ga", 0.6674, 0.6674, 0.0537], ["Ga", 0.8335, 0.9991, 0.0539], ["Ga", 0.6667, 0.1668, 0.0537], ["Ga", 0.8344, 0.5001, 0.0541], ["Ga", 0.0015, 0.8344, 0.0534], ["Ga", 0.001, 0.334, 0.0539], ["N", 0.0, 0.5, 0.067], ["N", 0.1667, 0.8333, 0.067], ["N", 0.0, 0.0, 0.067], ["N", 0.1667, 0.3333, 0.067], ["N", 0.3333, 0.6667, 0.067], ["N", 0.3333, 0.1667, 0.067], ["N", 0.5, 0.5, 0.067], ["N", 0.6667, 0.8333, 0.067], ["N", 0.5, 0.0, 0.067], ["N", 0.6667, 0.3333, 0.067], ["N", 0.8333, 0.6667, 0.067], ["N", 0.8333, 0.1667, 0.067], ["Ga", 0.0, 0.5, 0.1075], ["Ga", 0.1667, 0.8333, 0.1075], ["Ga", 0.0, 0.0, 0.1075], ["Ga", 0.1667, 0.3333, 0.1075], ["Ga", 0.3333, 0.6667, 0.1075], ["Ga", 0.3333, 0.1667, 0.1075], ["Ga", 0.5, 0.5, 0.1075], ["Ga", 0.6667, 0.8333, 0.1075], ["Ga", 0.5, 0.0, 0.1075], ["Ga", 0.6667, 0.3333, 0.1075], ["Ga", 0.8333, 0.6667, 0.1075], ["Ga", 0.8333, 0.1667, 0.1075], ["N", 0.1667, 0.6667, 0.1207], ["N", 0.3333, 1.0, 0.1207], ["N", 0.1667, 0.1667, 0.1207], ["N", 0.3333, 0.5, 0.1207], ["N", 0.5, 0.8333, 0.1207], ["N", 0.5, 0.3333, 0.1207], ["N", 0.6667, 0.6667, 0.1207], ["N", 0.8333, 1.0, 0.1207], ["N", 0.6667, 0.1667, 0.1207], ["N", 0.8333, 0.5, 0.1207], ["N", 0.0, 0.8333, 0.1207], ["N", 1.0, 0.3333, 0.1207], ["Ga", 0.1667, 0.6667, 0.1612], ["Ga", 0.3333, 1.0, 0.1612], ["Ga", 0.1667, 0.1667, 0.1612], ["Ga", 0.3333, 0.5, 0.1612], ["Ga", 0.5, 0.8333, 0.1612], ["Ga", 0.5, 0.3333, 0.1612], ["Ga", 0.6667, 0.6667, 0.1612], ["Ga", 0.8333, 1.0, 0.1612], ["Ga", 0.6667, 0.1667, 0.1612], ["Ga", 0.8333, 0.5, 0.1612], ["Ga", 0.0, 0.8333, 0.1612], ["Ga", 1.0, 0.3333, 0.1612], ["N", 0.0, 0.5, 0.1744], ["N", 0.1667, 0.8333, 0.1744], ["N", 0.0, 0.0, 0.1744], ["N", 0.1667, 0.3333, 0.1744], ["N", 0.3333, 0.6667, 0.1744], ["N", 0.3333, 0.1667, 0.1744], ["N", 0.5, 0.5, 0.1744], ["N", 0.6667, 0.8333, 0.1744], ["N", 0.5, 0.0, 0.1744], ["N", 0.6667, 0.3333, 0.1744], ["N", 0.8333, 0.6667, 0.1744], ["N", 0.8333, 0.1667, 0.1744], ["Ga", 0.0, 0.5, 0.2149], ["Ga", 0.1667, 0.8333, 0.2149], ["Ga", 0.0, 0.0, 0.2149], ["Ga", 0.1667, 0.3333, 0.2149], ["Ga", 0.3333, 0.6667, 0.2149], ["Ga", 0.3333, 0.1667, 0.2149], ["Ga", 0.5, 0.5, 0.2149], ["Ga", 0.6667, 0.8333, 0.2149], ["Ga", 0.5, 0.0, 0.2149], ["Ga", 0.6667, 0.3333, 0.2149], ["Ga", 0.8333, 0.6667, 0.2149], ["Ga", 0.8333, 0.1667, 0.2149], ["N", 0.1667, 0.6667, 0.2282], ["N", 0.3333, 1.0, 0.2282], ["N", 0.1667, 0.1667, 0.2282], ["N", 0.3333, 0.5, 0.2282], ["N", 0.5, 0.8333, 0.2282], ["N", 0.5, 0.3333, 0.2282], ["N", 0.6667, 0.6667, 0.2282], ["N", 0.8333, 1.0, 0.2282], ["N", 0.6667, 0.1667, 0.2282], ["N", 0.8333, 0.5, 0.2282], ["N", 0.0, 0.8333, 0.2282], ["N", 1.0, 0.3333, 0.2282], ["H", 0.3333, 1.0, 0.2493], ["H", 0.1667, 0.1667, 0.2493], ["H", 0.3333, 0.5, 0.2493], ["H", 0.5, 0.8333, 0.2493], ["H", 0.6667, 0.6667, 0.2493], ["H", 0.6667, 0.1667, 0.2493], ["H", 0.8333, 0.5, 0.2493], ["H", 0.0, 0.8333, 0.2493], ["H", 1.0, 0.3333, 0.2493], ["Ge", 0.7254, 0.2997, 0.7219], ["O", 0.0086, 0.8229, 0.8513], ["Ge", 0.1209, 0.4353, 0.7749], ["O", 0.1495, 0.4527, 0.8113], ["O", 0.4104, 0.1754, 0.6681], ["O", 0.2439, 0.8238, 0.7035], ["Ge", 0.8417, 0.6342, 0.7237], ["Ge", 0.3666, 0.0262, 0.8863], ["O", 0.6839, 0.8726, 0.6208], ["O", 0.8539, 0.1559, 0.9651], ["O", 0.1437, 0.6437, 0.8748], ["O", 0.8861, 0.6336, 0.762], ["O", 0.5425, 0.0787, 0.8829], ["O", 0.2898, 0.5783, 0.9137], ["O", 0.7738, 0.2935, 0.6639], ["Ge", 0.4058, 0.3258, 0.8946], ["O", 0.1608, 0.8671, 0.7593], ["O", 0.2591, 0.4439, 0.7574], ["Ge", 0.9816, 0.6449, 0.6312], ["O", 0.8741, 0.5418, 0.9125], ["O", 0.5766, 0.6591, 0.9144], ["Ge", 0.1628, 0.8966, 0.7235], ["O", 0.8111, 0.475, 0.7097], ["O", 0.4536, 0.4482, 0.6164], ["O", 0.8196, 0.0147, 0.9151], ["O", 0.1848, 0.0401, 0.8182], ["O", 0.3617, 0.9328, 0.8073], ["Ge", 0.845, 0.7902, 0.8379], ["Y", 0.4689, 0.5241, 0.7403], ["Ge", 0.5446, 0.7642, 0.9365], ["O", 0.2227, 0.4267, 0.8653], ["Ge", 0.5582, 0.6405, 0.8778], ["O", 0.1136, 0.5838, 0.7625], ["O", 0.9515, 0.4775, 0.6182], ["Y", 0.0299, 0.7386, 0.8942], ["Ge", 0.1823, 0.3464, 0.8328], ["O", 0.5379, 0.8965, 0.9171], ["O", 0.1392, 0.354, 0.6184], ["Ge", 0.5151, 0.8628, 0.6377], ["O", 0.3673, 0.83, 0.6618], ["O", 0.6941, 0.829, 0.959], ["O", 0.8221, 0.1866, 0.6155], ["Ge", 0.2055, 0.4144, 0.93], ["Y", 0.4787, 0.9074, 0.7059], ["O", 0.5871, 0.6229, 0.6618], ["O", 0.971, 0.9811, 0.6208], ["O", 0.4825, 0.2038, 0.8338], ["O", 0.6151, 0.1075, 0.7898], ["O", 0.8446, 0.6619, 0.6193], ["O", 0.7287, 0.7281, 0.8661], ["O", 0.6992, 0.656, 0.7172], ["O", 0.3089, 0.4868, 0.6642], ["O", 0.4444, 0.6996, 0.8662], ["Ge", 0.3521, 0.8804, 0.9461], ["O", 0.6667, 0.374, 0.9628], ["O", 0.7789, 0.6649, 0.8122], ["O", 0.9282, 0.4359, 0.9603], ["O", 0.7481, 0.2159, 0.9172], ["Ge", 0.8765, 0.2303, 0.6791], ["O", 0.5045, 0.9869, 0.6181], ["O", 0.8233, 0.8437, 0.6733], ["Ge", 0.6868, 0.0498, 0.9014], ["O", 0.7258, 0.3209, 0.757], ["Ge", 0.4394, 0.0343, 0.7762], ["Ge", 0.1852, 0.8884, 0.8276], ["O", 0.3969, 0.735, 0.958], ["O", 0.2888, 0.9128, 0.8579], ["O", 0.8063, 0.2011, 0.7126], ["Ge", 0.156, 0.3361, 0.6535], ["O", 0.3144, 0.1512, 0.8837], ["O", 0.4844, 0.4605, 0.8707], ["O", 0.0339, 0.3227, 0.9176], ["O", 0.0433, 0.1844, 0.8439], ["O", 0.3643, 0.1894, 0.9634], ["O", 0.7307, 0.0399, 0.8654], ["O", 0.5978, 0.4999, 0.7709], ["O", 0.4441, 0.365, 0.7141], ["O", 0.2768, 0.097, 0.6151], ["O", 0.4975, 0.4942, 0.9636], ["O", 0.1697, 0.1916, 0.663], ["O", 0.541, 0.3432, 0.9162], ["Ge", 0.7872, 0.3109, 0.6283], ["O", 0.2522, 0.0762, 0.7197], ["Ge", 0.2002, 0.8078, 0.6657], ["O", 0.9465, 0.2924, 0.7734], ["O", 0.315, 0.3272, 0.8171], ["Ge", 0.2642, 0.5932, 0.8774], ["Ge", 0.0696, 0.7023, 0.7744], ["O", 0.7924, 0.4196, 0.8049], ["Ge", 0.4433, 0.5557, 0.6405], ["O", 0.1487, 0.7747, 0.6192], ["Ge", 0.4098, 0.2054, 0.7036], ["Ge", 0.6538, 0.7481, 0.6883], ["Ge", 0.4948, 0.3456, 0.9505], ["Ge", 0.8748, 0.9222, 0.9359], ["O", 0.0376, 0.6502, 0.6653], ["O", 0.9868, 0.791, 0.714], ["O", 0.8007, 0.1895, 0.8222], ["O", 0.9954, 0.0046, 0.9619], ["Ge", 0.8649, 0.0923, 0.8393], ["O", 0.0822, 0.7279, 0.8098], ["O", 0.0496, 0.3613, 0.6771], ["O", 0.8607, 0.6625, 0.9641], ["O", 0.8326, 0.9329, 0.8248], ["O", 0.1888, 0.4244, 0.9655], ["O", 0.5526, 0.1753, 0.7112], ["Y", 0.5585, 0.0621, 0.8355], ["Ge", 0.3509, 0.1908, 0.8123], ["Ge", 0.892, 0.2751, 0.9393], ["O", 0.4187, 0.6873, 0.6207], ["O", 0.5302, 0.7384, 0.7137], ["Ge", 0.7427, 0.5309, 0.7887], ["O", 0.1913, 0.8074, 0.9626], ["O", 0.8854, 0.1001, 0.6619], ["Ge", 0.7869, 0.2706, 0.7876], ["O", 0.2966, 0.3291, 0.9208], ["O", 0.4368, 0.9473, 0.747], ["O", 0.493, 0.0178, 0.9622], ["O", 0.6542, 0.3295, 0.6152], ["O", 0.2843, 0.9054, 0.9139], ["Ge", 0.8284, 0.5149, 0.9462], ["O", 0.9318, 0.8373, 0.9151], ["Ge", 0.2528, 0.1062, 0.6496], ["O", 0.6089, 0.8915, 0.6696], ["O", 0.1549, 0.9373, 0.6638], ["O", 0.3951, 0.168, 0.7778], ["Ge", 0.8373, 0.9455, 0.6439]]}, "structure_after_r2scan": {"lattice_angstrom": [[9.567, 5.524, 0.0], [-9.567, 5.524, 0.0], [0.0, 0.0, 48.336]], "sites_fractional": [["Ga", 0.9957, 0.4943, 0.5788], ["Ga", 0.1678, 0.8331, 0.5823], ["Ga", 0.9967, 0.9986, 0.5833], ["Ga", 0.1625, 0.3325, 0.5813], ["Ga", 0.3391, 0.6653, 0.581], ["Ga", 0.3281, 0.1627, 0.5806], ["Ga", 0.4949, 0.4938, 0.5799], ["Ga", 0.6695, 0.8377, 0.5817], ["Ga", 0.5008, 0.0003, 0.5804], ["Ga", 0.6599, 0.3315, 0.5774], ["Ga", 0.8317, 0.6653, 0.5807], ["Ga", 0.8302, 0.1665, 0.5784], ["N", 0.1686, 0.6635, 0.5688], ["N", 0.3319, 0.996, 0.5675], ["N", 0.1609, 0.1655, 0.5682], ["N", 0.3302, 0.4984, 0.5671], ["N", 0.5016, 0.8321, 0.5675], ["N", 0.4921, 0.3284, 0.5662], ["N", 0.6643, 0.6666, 0.5689], ["N", 0.8332, 0.9999, 0.5673], ["N", 0.6625, 0.1646, 0.5656], ["N", 0.8317, 0.5004, 0.566], ["N", 0.0011, 0.8342, 0.5684], ["N", 0.9984, 0.3324, 0.566], ["Ga", 0.1676, 0.6668, 0.5274], ["Ga", 0.3331, 0.9992, 0.5272], ["Ga", 0.1652, 0.1663, 0.5276], ["Ga", 0.3323, 0.4997, 0.5269], ["Ga", 0.5006, 0.8334, 0.5271], ["Ga", 0.4982, 0.3322, 0.5263], ["Ga", 0.6665, 0.6671, 0.5275], ["Ga", 0.8338, 0.9997, 0.5271], ["Ga", 0.6658, 0.1658, 0.5261], ["Ga", 0.8334, 0.5006, 0.5262], ["Ga", 0.0008, 0.8344, 0.5277], ["Ga", 0.0003, 0.3333, 0.5263], ["N", 0.0, 0.5, 0.5135], ["N", 0.1667, 0.8333, 0.5135], ["N", 0.0, 0.0, 0.5135], ["N", 0.1667, 0.3333, 0.5135], ["N", 0.3333, 0.6667, 0.5135], ["N", 0.3333, 0.1667, 0.5135], ["N", 0.5, 0.5, 0.5135], ["N", 0.6667, 0.8333, 0.5135], ["N", 0.5, 0.0, 0.5135], ["N", 0.6667, 0.3333, 0.5135], ["N", 0.8333, 0.6667, 0.5135], ["N", 0.8333, 0.1667, 0.5135], ["Ga", 0.0, 0.5, 0.473], ["Ga", 0.1667, 0.8333, 0.473], ["Ga", 0.0, 0.0, 0.473], ["Ga", 0.1667, 0.3333, 0.473], ["Ga", 0.3333, 0.6667, 0.473], ["Ga", 0.3333, 0.1667, 0.473], ["Ga", 0.5, 0.5, 0.473], ["Ga", 0.6667, 0.8333, 0.473], ["Ga", 0.5, 0.0, 0.473], ["Ga", 0.6667, 0.3333, 0.473], ["Ga", 0.8333, 0.6667, 0.473], ["Ga", 0.8333, 0.1667, 0.473], ["N", 0.1667, 0.6667, 0.4598], ["N", 0.3333, 1.0, 0.4598], ["N", 0.1667, 0.1667, 0.4598], ["N", 0.3333, 0.5, 0.4598], ["N", 0.5, 0.8333, 0.4598], ["N", 0.5, 0.3333, 0.4598], ["N", 0.6667, 0.6667, 0.4598], ["N", 0.8333, 1.0, 0.4598], ["N", 0.6667, 0.1667, 0.4598], ["N", 0.8333, 0.5, 0.4598], ["N", 0.0, 0.8333, 0.4598], ["N", 1.0, 0.3333, 0.4598], ["Ga", 0.1667, 0.6667, 0.4193], ["Ga", 0.3333, 1.0, 0.4193], ["Ga", 0.1667, 0.1667, 0.4193], ["Ga", 0.3333, 0.5, 0.4193], ["Ga", 0.5, 0.8333, 0.4193], ["Ga", 0.5, 0.3333, 0.4193], ["Ga", 0.6667, 0.6667, 0.4193], ["Ga", 0.8333, 1.0, 0.4193], ["Ga", 0.6667, 0.1667, 0.4193], ["Ga", 0.8333, 0.5, 0.4193], ["Ga", 0.0, 0.8333, 0.4193], ["Ga", 1.0, 0.3333, 0.4193], ["N", 0.0, 0.5, 0.406], ["N", 0.1667, 0.8333, 0.406], ["N", 0.0, 0.0, 0.406], ["N", 0.1667, 0.3333, 0.406], ["N", 0.3333, 0.6667, 0.406], ["N", 0.3333, 0.1667, 0.406], ["N", 0.5, 0.5, 0.406], ["N", 0.6667, 0.8333, 0.406], ["N", 0.5, 0.0, 0.406], ["N", 0.6667, 0.3333, 0.406], ["N", 0.8333, 0.6667, 0.406], ["N", 0.8333, 0.1667, 0.406], ["Ga", 0.0, 0.5, 0.3655], ["Ga", 0.1667, 0.8333, 0.3655], ["Ga", 0.0, 0.0, 0.3655], ["Ga", 0.1667, 0.3333, 0.3655], ["Ga", 0.3333, 0.6667, 0.3655], ["Ga", 0.3333, 0.1667, 0.3655], ["Ga", 0.5, 0.5, 0.3655], ["Ga", 0.6667, 0.8333, 0.3655], ["Ga", 0.5, 0.0, 0.3655], ["Ga", 0.6667, 0.3333, 0.3655], ["Ga", 0.8333, 0.6667, 0.3655], ["Ga", 0.8333, 0.1667, 0.3655], ["N", 0.1667, 0.6667, 0.3523], ["N", 0.3333, 1.0, 0.3523], ["N", 0.1667, 0.1667, 0.3523], ["N", 0.3333, 0.5, 0.3523], ["N", 0.5, 0.8333, 0.3523], ["N", 0.5, 0.3333, 0.3523], ["N", 0.6667, 0.6667, 0.3523], ["N", 0.8333, 1.0, 0.3523], ["N", 0.6667, 0.1667, 0.3523], ["N", 0.8333, 0.5, 0.3523], ["N", 0.0, 0.8333, 0.3523], ["N", 1.0, 0.3333, 0.3523], ["H", 0.3333, 1.0, 0.3312], ["H", 0.1667, 0.1667, 0.3312], ["H", 0.3333, 0.5, 0.3312], ["H", 0.5, 0.8333, 0.3312], ["H", 0.6667, 0.6667, 0.3312], ["H", 0.6667, 0.1667, 0.3312], ["H", 0.8333, 0.5, 0.3312], ["H", 0.0, 0.8333, 0.3312], ["H", 1.0, 0.3333, 0.3312], ["Ga", 0.9977, 0.492, 0.9993], ["Ga", 0.169, 0.8316, 0.9993], ["Ga", 0.0005, 0.0023, 0.9989], ["Ga", 0.1721, 0.3411, 0.9995], ["Ga", 0.3378, 0.6683, 0.998], ["Ga", 0.3352, 0.1675, 0.0006], ["Ga", 0.5031, 0.5027, 0.0014], ["Ga", 0.6723, 0.8357, 0.9995], ["Ga", 0.501, 0.0045, 0.9999], ["Ga", 0.6687, 0.3373, 0.0018], ["Ga", 0.8385, 0.6688, 0.0013], ["Ga", 0.8358, 0.1661, 0.0018], ["N", 0.1669, 0.6603, 0.0117], ["N", 0.3325, 0.9997, 0.0137], ["N", 0.1679, 0.171, 0.012], ["N", 0.3389, 0.5065, 0.0136], ["N", 0.5041, 0.8361, 0.0121], ["N", 0.5023, 0.3353, 0.0145], ["N", 0.6712, 0.67, 0.0133], ["N", 0.8339, 0.9984, 0.0139], ["N", 0.6682, 0.1697, 0.0131], ["N", 0.8377, 0.5005, 0.014], ["N", 0.0058, 0.8374, 0.0128], ["N", 0.0027, 0.333, 0.0139], ["Ga", 0.1668, 0.6654, 0.0529], ["Ga", 0.3329, 0.9998, 0.0537], ["Ga", 0.1665, 0.1674, 0.053], ["Ga", 0.3338, 0.5013, 0.0537], ["Ga", 0.5006, 0.8335, 0.0531], ["Ga", 0.5, 0.3334, 0.0543], ["Ga", 0.6673, 0.6674, 0.0537], ["Ga", 0.8333, 0.9991, 0.0539], ["Ga", 0.6664, 0.1668, 0.0537], ["Ga", 0.8343, 0.5002, 0.0541], ["Ga", 0.0015, 0.8346, 0.0533], ["Ga", 0.0008, 0.3339, 0.0539], ["N", 0.0, 0.5, 0.067], ["N", 0.1667, 0.8333, 0.067], ["N", 0.0, 0.0, 0.067], ["N", 0.1667, 0.3333, 0.067], ["N", 0.3333, 0.6667, 0.067], ["N", 0.3333, 0.1667, 0.067], ["N", 0.5, 0.5, 0.067], ["N", 0.6667, 0.8333, 0.067], ["N", 0.5, 0.0, 0.067], ["N", 0.6667, 0.3333, 0.067], ["N", 0.8333, 0.6667, 0.067], ["N", 0.8333, 0.1667, 0.067], ["Ga", 0.0, 0.5, 0.1075], ["Ga", 0.1667, 0.8333, 0.1075], ["Ga", 0.0, 0.0, 0.1075], ["Ga", 0.1667, 0.3333, 0.1075], ["Ga", 0.3333, 0.6667, 0.1075], ["Ga", 0.3333, 0.1667, 0.1075], ["Ga", 0.5, 0.5, 0.1075], ["Ga", 0.6667, 0.8333, 0.1075], ["Ga", 0.5, 0.0, 0.1075], ["Ga", 0.6667, 0.3333, 0.1075], ["Ga", 0.8333, 0.6667, 0.1075], ["Ga", 0.8333, 0.1667, 0.1075], ["N", 0.1667, 0.6667, 0.1207], ["N", 0.3333, 1.0, 0.1207], ["N", 0.1667, 0.1667, 0.1207], ["N", 0.3333, 0.5, 0.1207], ["N", 0.5, 0.8333, 0.1207], ["N", 0.5, 0.3333, 0.1207], ["N", 0.6667, 0.6667, 0.1207], ["N", 0.8333, 1.0, 0.1207], ["N", 0.6667, 0.1667, 0.1207], ["N", 0.8333, 0.5, 0.1207], ["N", 0.0, 0.8333, 0.1207], ["N", 1.0, 0.3333, 0.1207], ["Ga", 0.1667, 0.6667, 0.1612], ["Ga", 0.3333, 1.0, 0.1612], ["Ga", 0.1667, 0.1667, 0.1612], ["Ga", 0.3333, 0.5, 0.1612], ["Ga", 0.5, 0.8333, 0.1612], ["Ga", 0.5, 0.3333, 0.1612], ["Ga", 0.6667, 0.6667, 0.1612], ["Ga", 0.8333, 1.0, 0.1612], ["Ga", 0.6667, 0.1667, 0.1612], ["Ga", 0.8333, 0.5, 0.1612], ["Ga", 0.0, 0.8333, 0.1612], ["Ga", 1.0, 0.3333, 0.1612], ["N", 0.0, 0.5, 0.1744], ["N", 0.1667, 0.8333, 0.1744], ["N", 0.0, 0.0, 0.1744], ["N", 0.1667, 0.3333, 0.1744], ["N", 0.3333, 0.6667, 0.1744], ["N", 0.3333, 0.1667, 0.1744], ["N", 0.5, 0.5, 0.1744], ["N", 0.6667, 0.8333, 0.1744], ["N", 0.5, 0.0, 0.1744], ["N", 0.6667, 0.3333, 0.1744], ["N", 0.8333, 0.6667, 0.1744], ["N", 0.8333, 0.1667, 0.1744], ["Ga", 0.0, 0.5, 0.2149], ["Ga", 0.1667, 0.8333, 0.2149], ["Ga", 0.0, 0.0, 0.2149], ["Ga", 0.1667, 0.3333, 0.2149], ["Ga", 0.3333, 0.6667, 0.2149], ["Ga", 0.3333, 0.1667, 0.2149], ["Ga", 0.5, 0.5, 0.2149], ["Ga", 0.6667, 0.8333, 0.2149], ["Ga", 0.5, 0.0, 0.2149], ["Ga", 0.6667, 0.3333, 0.2149], ["Ga", 0.8333, 0.6667, 0.2149], ["Ga", 0.8333, 0.1667, 0.2149], ["N", 0.1667, 0.6667, 0.2282], ["N", 0.3333, 1.0, 0.2282], ["N", 0.1667, 0.1667, 0.2282], ["N", 0.3333, 0.5, 0.2282], ["N", 0.5, 0.8333, 0.2282], ["N", 0.5, 0.3333, 0.2282], ["N", 0.6667, 0.6667, 0.2282], ["N", 0.8333, 1.0, 0.2282], ["N", 0.6667, 0.1667, 0.2282], ["N", 0.8333, 0.5, 0.2282], ["N", 0.0, 0.8333, 0.2282], ["N", 1.0, 0.3333, 0.2282], ["H", 0.3333, 1.0, 0.2493], ["H", 0.1667, 0.1667, 0.2493], ["H", 0.3333, 0.5, 0.2493], ["H", 0.5, 0.8333, 0.2493], ["H", 0.6667, 0.6667, 0.2493], ["H", 0.6667, 0.1667, 0.2493], ["H", 0.8333, 0.5, 0.2493], ["H", 0.0, 0.8333, 0.2493], ["H", 1.0, 0.3333, 0.2493], ["Ge", 0.7168, 0.301, 0.7218], ["O", 0.9983, 0.822, 0.8514], ["Ge", 0.1047, 0.4322, 0.7749], ["O", 0.1348, 0.4525, 0.8112], ["O", 0.4019, 0.1847, 0.6677], ["O", 0.2322, 0.8192, 0.7031], ["Ge", 0.8333, 0.6345, 0.7238], ["Ge", 0.3562, 0.0252, 0.8867], ["O", 0.6784, 0.8715, 0.6212], ["O", 0.8447, 0.1531, 0.9648], ["O", 0.1384, 0.6484, 0.8745], ["O", 0.8734, 0.6322, 0.762], ["O", 0.5319, 0.0775, 0.8834], ["O", 0.2797, 0.5779, 0.9137], ["O", 0.7657, 0.2918, 0.6638], ["Ge", 0.3968, 0.325, 0.8946], ["O", 0.1509, 0.8644, 0.7591], ["O", 0.2419, 0.44, 0.7571], ["Ge", 0.9737, 0.642, 0.6313], ["O", 0.8676, 0.5401, 0.9125], ["O", 0.5691, 0.6574, 0.9142], ["Ge", 0.1541, 0.8947, 0.7233], ["O", 0.8034, 0.4763, 0.7096], ["O", 0.4536, 0.4481, 0.6162], ["O", 0.8057, 0.0087, 0.915], ["O", 0.1715, 0.0368, 0.818], ["O", 0.3491, 0.9307, 0.8069], ["Ge", 0.8361, 0.7915, 0.8378], ["Y", 0.4533, 0.5208, 0.7409], ["Ge", 0.5392, 0.7616, 0.9368], ["O", 0.2134, 0.4285, 0.865], ["Ge", 0.5488, 0.6386, 0.8777], ["O", 0.0978, 0.5805, 0.7624], ["O", 0.9463, 0.4761, 0.6182], ["Y", 0.0173, 0.7357, 0.8936], ["Ge", 0.1678, 0.3465, 0.8328], ["O", 0.5253, 0.8925, 0.9178], ["O", 0.1431, 0.3635, 0.6176], ["Ge", 0.5082, 0.8596, 0.6379], ["O", 0.3588, 0.8294, 0.6614], ["O", 0.6896, 0.8274, 0.9591], ["O", 0.8226, 0.1875, 0.6155], ["Ge", 0.1975, 0.4141, 0.93], ["Y", 0.4639, 0.8955, 0.706], ["O", 0.5825, 0.6194, 0.6618], ["O", 0.9653, 0.9824, 0.6211], ["O", 0.4678, 0.2037, 0.8335], ["O", 0.6002, 0.1071, 0.7898], ["O", 0.8386, 0.6607, 0.619], ["O", 0.7187, 0.7222, 0.8658], ["O", 0.6902, 0.655, 0.7175], ["O", 0.3054, 0.4825, 0.6643], ["O", 0.4364, 0.6992, 0.8663], ["Ge", 0.3516, 0.8803, 0.9455], ["O", 0.6631, 0.3732, 0.9626], ["O", 0.7735, 0.6709, 0.8113], ["O", 0.9238, 0.435, 0.9602], ["O", 0.7404, 0.2148, 0.9171], ["Ge", 0.8705, 0.2321, 0.6794], ["O", 0.5018, 0.9857, 0.618], ["O", 0.8153, 0.8414, 0.6737], ["Ge", 0.6743, 0.0476, 0.9016], ["O", 0.7115, 0.32, 0.7568], ["Ge", 0.4255, 0.0333, 0.7758], ["Ge", 0.178, 0.8878, 0.8271], ["O", 0.3935, 0.7318, 0.9584], ["O", 0.2835, 0.9164, 0.8574], ["O", 0.8059, 0.21, 0.7132], ["Ge", 0.1506, 0.3379, 0.6526], ["O", 0.3045, 0.1505, 0.8839], ["O", 0.4746, 0.4586, 0.8705], ["O", 0.0259, 0.3211, 0.9176], ["O", 0.0286, 0.1863, 0.8444], ["O", 0.3612, 0.1898, 0.9633], ["O", 0.7168, 0.0365, 0.8657], ["O", 0.5827, 0.5005, 0.7719], ["O", 0.4354, 0.3634, 0.715], ["O", 0.2707, 0.0956, 0.6151], ["O", 0.4955, 0.495, 0.9635], ["O", 0.1535, 0.1874, 0.6618], ["O", 0.5335, 0.3429, 0.9159], ["Ge", 0.7822, 0.3081, 0.6283], ["O", 0.2452, 0.0739, 0.7192], ["Ge", 0.1918, 0.8076, 0.6651], ["O", 0.9304, 0.2895, 0.7737], ["O", 0.2973, 0.3244, 0.8165], ["Ge", 0.2561, 0.5945, 0.8774], ["Ge", 0.0564, 0.7006, 0.7745], ["O", 0.7789, 0.4194, 0.8049], ["Ge", 0.4394, 0.5526, 0.6404], ["O", 0.1418, 0.7733, 0.6196], ["Ge", 0.4028, 0.2058, 0.7036], ["Ge", 0.6448, 0.7434, 0.6885], ["Ge", 0.4919, 0.346, 0.9504], ["Ge", 0.8676, 0.9224, 0.936], ["O", 0.0284, 0.6502, 0.6654], ["O", 0.9774, 0.792, 0.7141], ["O", 0.7848, 0.1869, 0.8224], ["O", 0.9903, 0.006, 0.9616], ["Ge", 0.8505, 0.0916, 0.8396], ["O", 0.0712, 0.7268, 0.8099], ["O", 0.042, 0.3642, 0.6752], ["O", 0.8569, 0.6625, 0.9641], ["O", 0.8209, 0.933, 0.8252], ["O", 0.1834, 0.4229, 0.9655], ["O", 0.5462, 0.176, 0.7102], ["Y", 0.5451, 0.0635, 0.8356], ["Ge", 0.3358, 0.1897, 0.812], ["Ge", 0.884, 0.2734, 0.9393], ["O", 0.4127, 0.684, 0.6209], ["O", 0.5164, 0.7295, 0.7137], ["Ge", 0.7294, 0.5311, 0.7889], ["O", 0.1919, 0.807, 0.9626], ["O", 0.8698, 0.0952, 0.663], ["Ge", 0.7713, 0.2696, 0.7876], ["O", 0.2879, 0.3285, 0.9207], ["O", 0.4252, 0.9465, 0.7467], ["O", 0.4902, 0.0179, 0.9622], ["O", 0.6488, 0.3252, 0.6149], ["O", 0.2763, 0.9057, 0.9142], ["Ge", 0.8245, 0.5149, 0.9463], ["O", 0.9233, 0.8369, 0.915], ["Ge", 0.2438, 0.107, 0.6494], ["O", 0.5967, 0.8831, 0.6701], ["O", 0.1495, 0.9392, 0.664], ["O", 0.3791, 0.1653, 0.7775], ["Ge", 0.8318, 0.9449, 0.6444]]}, "definitions": "The barrier for holes is the channel's valence edge less the insulator's, and that for electrons is the insulator's conduction edge less the channel's. By our own rule, the glass's valence edge passes over one filled level for every 20 anions, which in oxides usually puts it 0.2 to 0.7 eV under the highest, and with nitrogen can put it further. Its conduction edge passes over up to as many empty levels that are spread over fewer than ten atoms.", "run_times": ["r²SCAN and HSE06 on the channel's crystal (4 atoms): 11 s on 16 vCPUs (Intel Xeon).", "melt, quench and vibrations of the glass with PET-MAD, 6 runs (112 atoms): 849 to 1,936 s each on 4 vCPUs (AMD EPYC, Intel Xeon).", "r²SCAN relaxation of the glass in the DFT code, 6 runs (112 atoms): 132 to 622 s each on 16 vCPUs (AMD EPYC, Intel Xeon).", "levels of the glass in the DFT code, once with HSE06 and twice with dielectric-dependent PBE0, 6 runs (112 atoms): 370 to 989 s each on 16 vCPUs (AMD EPYC, Intel Xeon).", "melt and quench of the insulator on the channel with PET-MAD, 10 runs (295 atoms): 772 to 1,711 s each on 16 vCPUs (AMD EPYC, Intel Xeon).", "r²SCAN relaxation of the stack in the DFT code, 10 runs (385 atoms): 399 to 1,379 s each on 16 vCPUs (AMD EPYC, Intel Xeon)."]}